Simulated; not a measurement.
{"formula": "Li3LaBi2", "space_group": "P-3m1", "property": "Seebeck coefficient against doping and temperature", "of": {"carriers": "holes"}, "method": {"name": "Boltzmann equation at a constant relaxation time, on HSE06's bands with spin–orbit coupling, as our own script fitted them to its levels and r²SCAN's", "program": "The DFT code and BoltzTraP2 26.3.1", "known_error": "In our tests on five undoped semimetals at 300 K, it had the wrong sign in two, and missed the measured coefficients by 8 to 79 μV/K, while it gave another, Fe₂VAl, a false gap of about 1 eV. In later tests with the DFT code on ScAs and WSi₂, whose bands overlap by over 1 eV, it had the right signs, and missed their small coefficients by up to 7 μV/K. In our tests on 16 doped crystals with gaps under 1 eV in r²SCAN, it missed 66 measured coefficients by 20 μV/K in the median, and nine in ten by under 70."}, "notes": ["BoltzTraP2 interpolated the bands from 618 k-points that symmetry leaves distinct, and misses further points near the edges by about 1 meV.", "Each mass is that of one parabolic band with as many holes and the same conductivity or Seebeck coefficient. Those are of the holes alone, and count the undoped crystal's own among them.", "The values without an axis are for grains of all orientations side by side.", "While one sign of carrier conducts, the coefficient depends on how the relaxation time changes with energy, and not on its length. The second set of values has scattering in proportion to the density of states, which in doped crystals missed measurements by more, nearly always falling short, and sometimes had the wrong sign. Among undoped semimetals it had the measured sign in CoSi, NbP, NbAs, TaAs and ScAs, but on r²SCAN's bands not in Fe₂VAl.", "Doping only moves the Fermi level in the static crystal's bands, which is crude at 10²¹ per cm³. Phonon drag and polarons are left out, and whether the crystal can be so doped or so heated isn't calculated.", "The remaining notes are on the crystal's structure and ground state.", "Without spin–orbit coupling, the gap in r²SCAN of a compound of Pb, Bi or Po can be far wider than the real one, as it is in PbTe and Bi₂Te₃.", "With spin–orbit coupling a gap in r²SCAN is usually too narrow, so it needn't be nearer the real one than the gap without."], "caution": "Some of these results are doubtful; see the notes after them.", "structure": {"cell": {"a": 4.733, "c": 7.604}, "sites": [["Li", "1a", 0, 0, 0], ["Li", "2d", "1/3", "2/3", 0.1416], ["La", "1b", 0, 0, 0.5], ["Bi", "2d", "1/3", "2/3", 0.7563]], "relaxed_in": "r²SCAN", "starting_structure": "a measured one from the Crystallography Open Database"}, "values": {"net_doping_per_cm3": [1e+18, 1e+19, 1e+20, 1e+21], "seebeck_coefficient_microvolt_per_K": {"300 K": [-19, -16, 28, 20], "600 K": [-16, -12, 34, 41], "900 K": [-10, -6, 32, 62]}, "seebeck_coefficient_with_scattering_by_density_of_states_microvolt_per_K": {"300 K": [30, 33, 42, 3], "600 K": [48, 50, 50, 3], "900 K": [54, 54, 53, 8]}, "seebeck_coefficient_by_axis_microvolt_per_K": {"a": {"300 K": [-33, -29, 27, 21], "600 K": [-39, -33, 25, 43], "900 K": [-38, -33, 15, 64]}, "c": {"300 K": [5, 7, 31, 17], "600 K": [27, 29, 49, 37], "900 K": [51, 52, 65, 58]}}, "conductivity_over_relaxation_time_1e18_per_ohm_m_s": {"300 K": [12, 12, 13, 73], "600 K": [15, 15, 16, 73], "900 K": [20, 20, 20, 72]}, "conductivity_over_relaxation_time_by_axis_1e18_per_ohm_m_s": {"a": {"300 K": [11, 11, 11, 74], "600 K": [15, 15, 15, 74], "900 K": [20, 20, 20, 73]}, "c": {"300 K": [13, 13, 16, 71], "600 K": [15, 15, 18, 71], "900 K": [18, 19, 21, 71]}}, "undoped_seebeck_coefficient_microvolt_per_K": {"300 K": -20, "600 K": -17, "900 K": -10}, "undoped_seebeck_coefficient_with_scattering_by_density_of_states_microvolt_per_K": {"300 K": 29, "600 K": 48, "900 K": 54}, "undoped_seebeck_coefficient_by_axis_microvolt_per_K": {"a": {"300 K": -33, "600 K": -39, "900 K": -39}, "c": {"300 K": 5, "600 K": 27, "900 K": 51}}, "undoped_conductivity_over_relaxation_time_1e18_per_ohm_m_s": {"300 K": 12, "600 K": 15, "900 K": 20}, "undoped_conductivity_over_relaxation_time_by_axis_1e18_per_ohm_m_s": {"a": {"300 K": 11, "600 K": 15, "900 K": 20}, "c": {"300 K": 13, "600 K": 15, "900 K": 18}}, "undoped_carriers_of_each_sign_per_cm3": {"300 K": 5.6e+19, "600 K": 7.8e+19, "900 K": 1.2e+20}, "fermi_level_below_the_valence_band_top_eV": {"300 K": [0.16, 0.17, 0.23, 0.68], "600 K": [0.18, 0.18, 0.24, 0.67], "900 K": [0.2, 0.2, 0.25, 0.65]}, "conductivity_mass_in_electron_masses": {"300 K": [0.24, 0.24, 0.26, 0.39], "600 K": [0.26, 0.26, 0.28, 0.39], "900 K": [0.28, 0.28, 0.29, 0.39]}, "seebeck_mass_in_electron_masses": {"300 K": [0.38, 0.38, 0.41, 0.66], "600 K": [0.4, 0.41, 0.43, 0.69], "900 K": [0.44, 0.44, 0.46, 0.71]}, "highest_power_factor_over_relaxation_time_1e10_W_per_m_K2_s": {"300 K": 2.9, "600 K": 12, "900 K": 28}, "doping_at_that_power_factor_per_cm3": {"300 K": 1e+21, "600 K": 1e+21, "900 K": 1e+21}, "seebeck_coefficient_at_that_power_factor_microvolt_per_K": {"300 K": 20, "600 K": 41, "900 K": 62}, "overlap_of_these_bands_eV": 0.22}, "ground_state": {"method": "r²SCAN", "program": "dft", "energy_above_hull_meV_per_atom": 0, "magnetic_order": "none"}, "notes_on_the_results": {"notes": ["The bands are r²SCAN's, corrected by a fit to HSE06's own levels at 46 k-points. Near the edges the fit misses a point that is left out of it by about 4 meV, on average.", "The bands have an overlap of 0.22 eV, against an overlap of 0.01 eV in r²SCAN with spin–orbit coupling. A narrow gap or an overlap can change much with the method, and these results with it. HSE06 places f bands only roughly, so these results would be unreliable if the narrow f bands of La lay near a band edge, which this calculation doesn't tell.", "Within 0.3 eV of their top, the valence bands have maxima at Γ (one valley) and at Γ (one valley, 0.08 eV lower).", "The undoped crystal's own electrons and holes change the coefficient by 10 μV/K or more up to 10²⁰ per cm³ at 300 K, up to 10²⁰ at 600 K and up to 10²⁰ at 900 K, and the second set's often at heavier doping and lower temperature too. Those values, of which some even have their sign reversed, hang on the overlap, and on giving electrons and holes the same relaxation time.", "The undoped values hang on the overlap, and the coefficient above all on the assumption that electrons and holes have the same relaxation time. At 300, 600 and 900 K the two sets disagree even in its sign, so the bands alone don't settle it.", "The highest power factor is sought among the dopings of 10¹⁷ to 10²¹ per cm³ that give the coefficient the carriers' own sign, and leave the Fermi level within 0.5 eV of the overlap. At 300, 600 and 900 K it is still rising at one of those limits. At 300, 600 and 900 K its coefficient is under 100 μV/K in size, so the carriers' own conduction of heat would leave a poor thermoelectric."]}, "run_times": {"this_property": ["r²SCAN+SOC single point with band energies, 6 runs (6 atoms, 144 k-points): from 8 s (bands at 38 k-points) to 55 s (bands at 173 k-points) on 16 vCPUs (Intel Xeon), summing to 2.3 min.", "r²SCAN+SOC single point with band energies, 2 runs (6 atoms, 144 k-points, bands at 12 k-points): 19 to 22 s each on 4 vCPUs (Intel Xeon).", "Gaussian-process model of a hybrid's correction to the bands, 3 runs: 1 to 2 s each on 4 vCPUs (AMD EPYC), summing to 5 s.", "HSE06+SOC single point with band energies, 2 runs (6 atoms, 75 k-points, light settings): 55 s (bands at 15 k-points) and 76 s (bands at 19 k-points) on 16 vCPUs (AMD EPYC).", "BoltzTraP2, band interpolation and Boltzmann transport (6 atoms, 5 bands, 618 irreducible k-points): 22 s on 4 vCPUs (AMD EPYC).", "BoltzTraP2, band interpolation and search for valleys (6 atoms, 5 bands, 618 irreducible k-points): 18 s on 4 vCPUs (AMD EPYC).", "Together these used 77 vCPU-minutes."]}}